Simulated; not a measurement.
{"formula": "BaZnMoF7", "space_group": "P2_1/c", "property": "Bader charges", "method": {"name": "r²SCAN+U (U = 2.7 eV on Mo), with Bader's analysis of the density", "program": "our DFT code", "known_error": "In our tests on over 100 crystals, our DFT code's and VASP's mean charges of an element differed by 0.01 e in the median, and by about 0.3 e at most, in perchlorates, where our DFT code's match a calculation with all the electrons."}, "notes": ["A Bader charge is not an oxidation state: in a salt it's usually smaller, and in an alloy it also counts how the atoms share the space.", "Our own script averages the atoms' charges, and gives any maximum of the density on a bond between two like atoms of a non-metal or metalloid to those atoms.", "The remaining notes are on the crystal's structure and ground state.", "The gap in r²SCAN+U may be too narrow, but a U on Mo or W can also open a gap in a crystal that is really a metal.", "r²SCAN+U can choose the wrong magnetic order, or give one to a crystal that really has none."], "caution": "The crystal's structure or ground state is in some doubt; see the notes after the results.", "structure": {"cell": {"a": 5.665, "b": 10.07, "c": 9.752, "beta": 92.71}, "sites": [["Ba", "4e", 0.2383, 0.1768, 0.0049], ["Zn", "4e", 0.1883, 0.6062, 0.8081], ["Mo", "4e", 0.3053, 0.6099, 0.1829], ["F", "4e", 0.0084, 0.7111, 0.2455], ["F", "4e", 0.0995, 0.5409, 0.6282], ["F", "4e", 0.133, 0.0626, 0.6216], ["F", "4e", 0.2418, 0.7, 0.9915], ["F", "4e", 0.3712, 0.0484, 0.3805], ["F", "4e", 0.3971, 0.538, 0.3723], ["F", "4e", 0.477, 0.7169, 0.7461]], "relaxed_in": "r²SCAN+U (U = 2.7 eV on Mo)", "starting_structure": "a calculated one from the Materials Project"}, "values": {"mean_charges_e": {"Ba": 1.77, "Zn": 1.51, "Mo": 2.16, "F": -0.78}, "mean_basin_volumes_Å3": {"Ba": 23.8, "Zn": 8.5, "Mo": 12.5, "F": 13.4}}, "ground_state": {"method": "r²SCAN+U", "program": "our DFT code", "energy_above_hull_meV_per_atom": 0, "magnetic_order": "antiferromagnetic", "kind_of_order_is_decided_in_this_method": false}, "notes_on_the_results": {"notes": ["The remaining notes are on the crystal's structure and ground state.", "The magnetic order is undecided, since the lowest states are too close to rank with confidence.", "The gap depends on the order: in r²SCAN+U and on the same k-points, another state, with a net moment of 1.5 μB per formula unit, has a gap that is 0.10 eV narrower."]}, "run_times": {"this_property": ["Our DFT code, r²SCAN+U single point with Bader charges (40 atoms, 72 k-points, spin-polarised): 3.6 min on 16 vCPUs (Intel Xeon)."]}}